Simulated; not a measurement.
{"formula": "Mg2SeBr2", "space_group": "P-3m1", "property": "relaxed structure and formation energy", "method": {"name": "r²SCAN+rVV10", "program": "dft", "known_error": "On layered crystals in our tests, it missed measured formation enthalpies by 0.08 eV per atom and volumes by 1.9% on average. Its competing phases and elements may have used any of our builds. Put on one zero, their energies agreed within 0.13 meV per atom in nine of ten, but about one magnetic run in fifty ended in another state."}, "notes": ["The hull is built from a list of measured and predicted phases of these elements, in the same method. Most of those were relaxed by a learned potential and then loosely by DFT, which in a few left the potential's cell as it was.", "The formation energy is relative to hcp Mg, trigonal Se and solid Br₂.", "The gap in r²SCAN+rVV10 is typically 20 to 30% too narrow, by our tests."], "values": {"formation_energy_eV_per_atom": -1.613, "energy_above_hull_meV_per_atom": 2, "cohesive_energy_eV_per_atom": 3.47, "band_gap_eV": 3.65, "gap_is_direct": false, "least_direct_gap_eV": 4.0, "density_g_per_cm3": 3.96, "volume_Å3_per_atom": 24.07, "magnetic_order": "none", "dimensions_of_bonding": 2, "is_polar": false, "nearest_neighbours_Å": {"Mg–Br": 2.67, "Mg–Se": 2.73}, "neighbours": {"Mg": "3 Br at 2.67 Å and 3 Se at 2.73 Å [MgBr₃Se₃ octahedron]", "Se": "6 Mg at 2.73 Å", "Br": "3 Mg at 2.67 Å"}, "shortest_distances_of_other_pairs_Å": {"Mg–Mg": 3.84}, "lowest_mixture_of_other_formulas": [{"formula": "MgBr2", "space_group": "P-3m1", "share_of_atoms": 0.6, "formation_energy_eV_per_atom": -1.71, "structure_is_from": "the Materials Project"}, {"formula": "MgSe", "space_group": "Fm-3m", "share_of_atoms": 0.4, "formation_energy_eV_per_atom": -1.473, "structure_is_from": "the Materials Project"}], "energy_above_that_mixture_meV_per_atom": 2}, "structure": {"cell": {"a": 3.842, "c": 9.415}, "sites": [["Mg", "2d", "1/3", "2/3", 0.1681], ["Se", "1a", 0, 0, 0], ["Br", "2d", "1/3", "2/3", 0.6736]], "relaxed_in": "r²SCAN+rVV10", "before_relaxation": {"source": "a calculated one from the Alexandria database", "space_group": "P-3m1", "cell": {"a": 3.89, "c": 10.383}, "sites": [["Mg", "2d", "1/3", "2/3", 0.1537], ["Se", "1a", 0, 0, 0], ["Br", "2d", "1/3", "2/3", 0.7016]]}}, "notes_on_the_results": {"notes": ["DFT reaches this structure both by itself and after a learned potential has taken the relaxation's first steps. No distortion of lower symmetry was looked for, except any that an order of spins or orbitals brings, so the crystal may be unstable against one.", "Through its 3 Se and 3 Br, Mg shares edges with 9 Mg, and corners with 3 Mg (Mg–Se–Mg 180°).", "The strongest bonds, judged by their lengths, form layers, and the shortest contact between those is Br–Br at 3.95 Å.", "Another structure of this formula, one from Alexandria in space group R-3m, is level with the crystal, and has nearly the same volume.", "No moments survive from a start with parallel spins.", "The band gap is indirect, from Γ to M. The least direct gap lies at Γ."]}, "run_times": {"relaxation_and_ground_state": ["The learned potential PET-MAD, first guess at the structure, which DFT may not use (5 atoms): 11 s on 4 vCPUs (Intel Xeon).", "r²SCAN+rVV10 single point, 2 runs (5 atoms, 72 k-points, spin-polarised): 8 s each on 4 vCPUs (Intel Xeon).", "r²SCAN+rVV10 relaxation, 3 runs (5 atoms): from 6 s (75 k-points, 2 steps) to 10 s (72 k-points, 6 steps) on 4 vCPUs (Intel Xeon), summing to 25 s.", "r²SCAN+rVV10 relaxation (5 atoms, 400 k-points, 5 steps): 11 s on 16 vCPUs (Intel Xeon).", "r²SCAN+rVV10 single point with band energies, 3 runs (5 atoms, 72 k-points): from 4 s (bands at 26 k-points) to 7 s (bands at 99 k-points) on 4 vCPUs (Intel Xeon), summing to 16 s.", "Together these used 7.5 vCPU-minutes."]}}